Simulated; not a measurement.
{"material": "amorphous SiO₂/largely crystalline HfO₂ with an oxide layer of 75% U and 25% B", "family": "dipole layers between amorphous silica and largely crystalline hafnia", "design": {"dopant": "U", "codopant": "B", "share": 25}, "added_cations_1e14_per_cm2": {"B": 1.81, "U": 5.44}, "method": "Learned potentials made this structure. NEP89 quenched the two films, and PET-MAD relaxed them, and then, with every mass set to 25 u, melted the middle of the stack at 5000 K, held it at 3200 K for 4.5 ps, cooled it to 1400 K in 9 ps and then to 100 K, and relaxed it. r²SCAN at 500 eV (PAW, Γ point, dipole correction) then relaxed it for up to 12 steps, towards 0.12 eV/Å. Atoms tagged 0 stayed where the potentials put them, and those tagged 2 moved as one body. The undoped stacks' and crystalline oxides' values were calculated beforehand in the DFT code, with the same PAW files. A threshold shift is the vacuum step of a blank, which is the same stack with a layer of HfO₂, less this stack's.", "check_against_measurements": "This method missed its check: for six elements, differences between mean shifts were 0.32 V off, where 0.25 was allowed and predicting no change gives 0.44. That supports a large change's direction, and not its size. The other quantities are unchecked. No measured shift was compared for B. No measured shift was compared for U.", "limits": "There is no silicon channel, gate metal or fixed charge, and the layer was put at the interface by hand. The potentials have no explicit long-range electrostatics. PET-MAD's energies favour large dipoles more than r²SCAN's do, so it probably exaggerates differences between layers. The slab's free faces can set its gap. The melt's height is fixed by an assumed volume for each oxide, which the added thickness mostly repeats.", "note": "This is one small glass. Its step scatters from glass to glass by 0.6 to 1.2 V, depending on the layer, so only the mean of many is a prediction. A state's shares are as the DFT code divides it among the atoms, and another division would give other shares.", "zero_of_the_shifts": "The blank only adds HfO₂ to HfO₂, which should shift nothing, yet its vacuum step lies 0.26 ± 0.05 V from that of the stack with no layer, for an unknown cause. So the zero of these shifts is unsure by about that much, and those from the blank were mostly more negative than the measured ones.", "threshold_shift_of_all_cells_V": {"mean": -0.336, "standard_error": 0.064, "cells": 117, "mean_from_the_stack_with_no_layer": -0.076}, "r2SCAN": {"vacuum_step_hafnia_less_silica_eV": -1.631, "slab_gap_eV": 1.701, "highest_filled_state_shares": {"O": 0.75, "Si": 0.01, "Hf": 0.0, "U": 0.23, "B": 0.01}, "lowest_empty_state_shares": {"O": 0.1, "Si": 0.0, "Hf": 0.0, "U": 0.89, "B": 0.0}, "threshold_shift_V": 0.529, "largest_force_left_eV_per_angstrom": 0.23, "dopants": {"B": {"effective_coordination_number": 2.94, "oxygen_bond_angstrom": 1.376, "share_of_its_oxygens_on_Si": 0.17, "share_of_its_oxygens_on_Hf": 0.5}, "U": {"effective_coordination_number": 4.51, "oxygen_bond_angstrom": 2.008, "share_of_its_oxygens_on_Si": 0.15, "share_of_its_oxygens_on_Hf": 0.52}}, "Si_O_Si_bridges": 45, "oxygens_on_one_Si": 6, "O_O_bonds": 0}, "structure_from_the_learned_potentials": {"cell_angstrom": [10.5, 10.5, 30.0], "elements": "O Si O Si O O Si Si O Si O Si O O O O Si O O O O Si Si O O O Si O O O O O Si O O O O Si O O O O Si O O Si Si Si O O O Si O O Si O O O O O O Si Si O O O O O Si Si Si Si O O O O O Hf O Hf O Hf O O O O Hf O O O Hf O O O Hf Hf O O O O O Hf O O O Hf O O O O O Hf Hf Hf Hf Hf Hf O O Hf O O O O Hf Hf O Hf O O Hf O Hf O O O O Hf Hf Hf O O O O O U O B O O O O O O O U O U O O U O O O U O O O O B U O O", "tags": "11000111100000111010100001100110101010001001010000001100100111111111110012121112111122121221121111122122122212211212212221221212222211112212121111111111111111111111111111111", "positions_angstrom": [[2.446, 8.833, 10.86], [6.686, 2.184, 12.5], [5.775, 4.204, 5.554], [0.482, 7.724, 6.197], [7.397, 4.171, 7.564], [2.728, 3.751, 10.013], [5.758, 0.864, 10.11], [2.114, 8.645, 12.452], [6.723, 3.778, 12.163], [7.151, 4.893, 6.117], [1.87, 5.605, 8.432], [2.647, 4.184, 8.443], [4.549, 8.046, 6.455], [10.038, 4.964, 7.428], [6.544, 2.229, 9.526], [6.128, 5.932, 10.997], [5.961, 7.058, 9.876], [0.224, 9.252, 5.653], [7.463, 7.728, 9.806], [6.677, 8.81, 7.568], [5.591, 1.324, 11.648], [1.114, 0.074, 6.105], [10.056, 5.0, 5.797], [2.691, 8.866, 8.358], [0.391, 0.531, 7.474], [0.814, 4.454, 11.816], [2.337, 3.878, 11.6], [0.072, 7.45, 7.773], [1.223, 1.496, 5.324], [10.166, 5.838, 9.899], [0.185, 1.404, 12.169], [8.544, 4.627, 5.293], [3.566, 9.161, 9.748], [0.797, 4.043, 5.317], [2.525, 2.41, 12.267], [3.434, 2.932, 5.608], [6.862, 10.221, 9.823], [5.918, 7.465, 7.086], [4.088, 4.281, 7.707], [10.306, 6.548, 5.315], [3.205, 7.588, 13.123], [8.363, 1.619, 7.658], [0.286, 5.98, 8.453], [9.378, 3.328, 10.618], [2.669, 10.062, 6.159], [7.132, 5.318, 12.113], [9.507, 0.617, 8.281], [7.537, 9.067, 8.914], [5.611, 6.534, 8.378], [2.092, 7.518, 6.145], [8.942, 9.605, 8.386], [4.738, 3.371, 6.511], [8.144, 1.563, 12.084], [9.735, 0.985, 9.832], [7.131, 2.637, 8.048], [1.788, 3.089, 7.57], [8.748, 5.503, 11.915], [5.706, 2.26, 7.281], [6.842, 6.506, 6.149], [7.005, 6.203, 13.483], [0.694, 7.945, 12.808], [9.477, 1.796, 11.193], [3.208, 6.027, 13.619], [9.936, 5.432, 14.48], [3.207, 5.031, 12.322], [4.792, 8.143, 10.133], [3.907, 0.497, 19.137], [4.306, 0.157, 9.684], [1.602, 1.227, 12.955], [9.923, 4.769, 11.074], [1.808, 2.898, 5.933], [3.081, 8.616, 6.793], [0.335, 0.387, 19.231], [2.135, 9.256, 24.703], [5.439, 2.968, 20.357], [5.635, 9.254, 24.699], [3.905, 8.435, 18.992], [0.432, 7.094, 20.573], [1.172, 3.788, 15.807], [3.886, 2.856, 24.265], [0.322, 3.195, 19.019], [3.855, 1.779, 20.639], [9.146, 5.732, 21.078], [3.925, 5.383, 19.175], [3.888, 4.326, 22.874], [7.387, 4.325, 22.883], [5.88, 4.446, 18.949], [2.144, 6.813, 24.648], [2.242, 3.028, 20.608], [0.385, 4.329, 22.887], [7.384, 2.852, 24.27], [2.784, 2.852, 17.938], [10.351, 1.799, 16.675], [9.134, 6.812, 24.655], [3.886, 7.014, 20.515], [0.4, 1.84, 20.603], [9.133, 8.228, 20.584], [9.038, 8.869, 14.233], [5.666, 8.223, 20.79], [2.139, 4.005, 24.695], [7.389, 1.6, 22.684], [5.55, 9.705, 19.357], [3.893, 6.854, 22.689], [0.378, 1.603, 22.689], [2.116, 5.76, 21.007], [5.638, 5.443, 23.171], [0.383, 9.574, 22.889], [7.388, 6.852, 22.692], [2.201, 10.211, 12.906], [3.884, 9.574, 22.882], [9.133, 4.003, 24.703], [9.145, 4.431, 19.422], [2.009, 1.644, 16.368], [3.886, 8.105, 24.276], [2.209, 9.757, 19.12], [0.385, 8.108, 24.283], [9.135, 5.444, 23.179], [2.133, 0.466, 21.024], [5.636, 1.56, 24.635], [7.385, 8.104, 24.279], [3.884, 1.599, 22.683], [9.124, 0.483, 21.077], [7.387, 9.572, 22.885], [5.637, 6.81, 24.649], [9.136, 9.791, 19.337], [0.384, 2.856, 24.273], [7.729, 1.737, 16.518], [5.636, 0.188, 23.166], [0.387, 6.855, 22.697], [9.133, 9.256, 24.707], [2.134, 0.192, 23.172], [5.633, 4.002, 24.696], [7.34, 7.059, 20.556], [6.831, 10.184, 15.103], [5.631, 0.481, 21.062], [9.167, 2.973, 20.904], [2.133, 1.564, 24.64], [9.134, 0.192, 23.173], [7.385, 1.866, 20.57], [2.138, 5.445, 23.173], [7.424, 0.389, 19.211], [9.131, 1.561, 24.646], [5.745, 10.199, 17.338], [5.693, 5.708, 20.974], [7.189, 8.39, 18.651], [7.174, 8.927, 16.49], [3.984, 1.506, 15.675], [10.4, 8.485, 17.283], [5.776, 5.686, 17.202], [2.031, 10.41, 17.228], [9.254, 4.454, 17.315], [2.229, 5.467, 17.045], [7.54, 3.204, 19.05], [6.294, 2.105, 14.04], [0.357, 5.729, 19.112], [9.759, 7.234, 14.316], [5.498, 3.162, 17.324], [6.317, 5.846, 15.4], [7.504, 5.712, 19.103], [0.443, 8.398, 18.581], [5.873, 1.616, 16.078], [9.3, 9.387, 17.25], [7.787, 4.08, 15.16], [4.534, 5.547, 14.424], [2.05, 4.419, 18.878], [1.366, 1.502, 14.501], [5.677, 7.813, 15.669], [2.062, 8.248, 20.638], [8.049, 7.004, 15.95], [1.799, 5.006, 15.835], [9.382, 3.189, 15.862], [2.0, 5.763, 14.677], [0.246, 7.777, 16.21]]}, "structure_after_r2SCAN": {"cell_angstrom": [10.5, 10.5, 30.0], "elements": "O Si O Si O O Si Si O Si O Si O O O O Si O O O O Si Si O O O Si O O O O O Si O O O O Si O O O O Si O O Si Si Si O O O Si O O Si O O O O O O Si Si O O O O O Si Si Si Si O O O O O Hf O Hf O Hf O O O O Hf O O O Hf O O O Hf Hf O O O O O Hf O O O Hf O O O O O Hf Hf Hf Hf Hf Hf O O Hf O O O O Hf Hf O Hf O O Hf O Hf O O O O Hf Hf Hf O O O O O U O B O O O O O O O U O U O O U O O O U O O O O B U O O", "tags": "11000111100000111010100001100110101010001001010000001100100111111111110012121112111122121221121111122122122212211212212221221212222211112212121111111111111111111111111111111", "positions_angstrom": [[2.472, 9.151, 10.841], [6.699, 2.228, 12.491], [5.775, 4.204, 5.554], [0.482, 7.724, 6.197], [7.397, 4.171, 7.564], [2.731, 3.849, 10.049], [5.8, 0.892, 10.1], [2.184, 8.913, 12.413], [6.616, 3.839, 12.295], [7.151, 4.893, 6.117], [1.87, 5.605, 8.432], [2.647, 4.184, 8.443], [4.549, 8.046, 6.455], [10.038, 4.964, 7.428], [6.565, 2.267, 9.537], [6.062, 5.892, 10.93], [5.923, 7.076, 9.868], [0.224, 9.252, 5.653], [7.427, 7.742, 9.826], [6.677, 8.81, 7.568], [5.626, 1.338, 11.652], [1.114, 0.074, 6.105], [10.056, 5.0, 5.797], [2.691, 8.866, 8.358], [0.391, 0.531, 7.474], [0.781, 4.559, 11.849], [2.332, 4.063, 11.63], [0.072, 7.45, 7.773], [1.223, 1.496, 5.324], [10.146, 5.895, 9.898], [0.224, 1.543, 12.169], [8.544, 4.627, 5.293], [3.591, 9.252, 9.701], [0.797, 4.043, 5.317], [2.558, 2.62, 12.339], [3.434, 2.932, 5.608], [6.893, 10.243, 9.825], [5.918, 7.465, 7.086], [4.088, 4.281, 7.707], [10.306, 6.548, 5.315], [3.33, 7.89, 13.026], [8.363, 1.619, 7.658], [0.286, 5.98, 8.453], [9.462, 3.36, 10.51], [2.669, 10.062, 6.159], [7.06, 5.37, 12.097], [9.507, 0.617, 8.281], [7.537, 9.067, 8.914], [5.611, 6.534, 8.378], [2.092, 7.518, 6.145], [8.942, 9.605, 8.386], [4.738, 3.371, 6.511], [8.177, 1.696, 12.061], [9.747, 0.972, 9.842], [7.131, 2.637, 8.048], [1.788, 3.089, 7.57], [8.67, 5.422, 11.89], [5.706, 2.26, 7.281], [6.842, 6.506, 6.149], [6.912, 6.431, 13.328], [0.81, 8.107, 12.713], [9.52, 1.86, 11.157], [3.24, 6.358, 13.578], [9.817, 5.861, 14.578], [3.149, 5.269, 12.358], [4.756, 8.174, 10.118], [4.096, 1.263, 19.167], [4.366, 0.222, 9.603], [1.611, 1.452, 13.01], [9.901, 4.809, 11.055], [1.808, 2.898, 5.933], [3.081, 8.616, 6.793], [0.572, 1.197, 19.258], [2.334, 10.029, 24.738], [5.661, 3.731, 20.492], [5.834, 10.027, 24.734], [4.071, 9.192, 19.014], [0.626, 7.845, 20.593], [1.258, 4.314, 15.715], [4.085, 3.63, 24.3], [0.491, 3.966, 19.084], [4.069, 2.535, 20.688], [9.348, 6.5, 21.104], [4.112, 6.145, 19.193], [4.087, 5.099, 22.909], [7.586, 5.098, 22.918], [6.062, 5.202, 19.076], [2.343, 7.586, 24.682], [2.459, 3.795, 20.643], [0.584, 5.102, 22.922], [7.584, 3.625, 24.305], [2.833, 3.584, 17.948], [10.441, 2.493, 16.777], [9.334, 7.585, 24.69], [4.06, 7.792, 20.54], [0.614, 2.627, 20.661], [9.265, 8.984, 20.51], [9.909, 9.469, 14.437], [5.882, 9.001, 20.758], [2.338, 4.778, 24.73], [7.588, 2.373, 22.718], [5.706, 10.488, 19.304], [4.093, 7.627, 22.724], [0.577, 2.376, 22.724], [2.295, 6.516, 21.002], [5.837, 6.216, 23.206], [0.582, 10.348, 22.924], [7.587, 7.626, 22.727], [2.219, 10.439, 12.993], [4.083, 10.347, 22.917], [9.332, 4.776, 24.738], [9.323, 5.17, 19.473], [2.093, 2.299, 16.329], [4.086, 8.878, 24.311], [2.415, 10.514, 19.169], [0.584, 8.881, 24.318], [9.334, 6.217, 23.214], [2.338, 1.238, 21.066], [5.836, 2.333, 24.67], [7.585, 8.878, 24.314], [4.083, 2.372, 22.718], [9.336, 1.252, 21.098], [7.587, 10.345, 22.92], [5.836, 7.583, 24.684], [9.426, 10.593, 19.347], [0.583, 3.629, 24.308], [7.935, 2.22, 16.415], [5.835, 0.961, 23.201], [0.586, 7.628, 22.732], [9.332, 10.028, 24.742], [2.333, 0.964, 23.207], [5.832, 4.775, 24.731], [7.517, 7.806, 20.614], [7.328, 10.326, 14.919], [5.837, 1.228, 21.067], [9.352, 3.738, 20.956], [2.333, 2.337, 24.675], [9.333, 0.965, 23.208], [7.58, 2.568, 20.598], [2.338, 6.218, 23.208], [7.634, 1.039, 19.215], [9.331, 2.334, 24.681], [5.86, 10.996, 17.208], [5.879, 6.459, 20.996], [7.101, 9.003, 18.447], [7.268, 9.544, 16.523], [4.048, 2.521, 15.667], [10.555, 9.021, 17.438], [5.935, 6.018, 17.159], [2.241, 11.124, 17.273], [9.337, 5.026, 17.285], [2.31, 6.021, 16.978], [7.724, 3.939, 19.113], [6.347, 2.064, 14.063], [0.52, 6.483, 19.106], [10.095, 7.709, 14.492], [5.628, 3.517, 17.662], [6.362, 6.423, 15.324], [7.682, 6.464, 19.142], [0.694, 9.136, 18.702], [5.966, 2.484, 16.064], [9.462, 9.9, 17.362], [7.424, 4.44, 15.355], [4.501, 5.894, 14.484], [2.224, 5.163, 18.907], [1.37, 1.82, 14.548], [5.693, 8.255, 15.699], [2.268, 9.006, 20.72], [8.114, 7.672, 15.716], [1.854, 5.537, 15.791], [9.383, 3.764, 15.864], [1.964, 6.327, 14.632], [0.361, 8.13, 16.501]]}, "run_times": ["melt and quench of 2 cells with the learned potential PET-MAD, 64 runs (173 atoms): 2,401 to 6,276 s each on 4 vCPUs (AMD EPYC, Intel Xeon).", "r²SCAN relaxation, 126 runs (173 atoms): 574 to 7,458 s each on 16 vCPUs (AMD EPYC, Intel Xeon).", "HSE06 single point, 4 runs (173 atoms): 693 to 2,666 s each on 16 vCPUs (AMD EPYC, Intel Xeon)."]}